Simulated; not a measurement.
{"formula": "Cu2HfSe2S", "space_group": "C2/m", "property": "band gap under pressure", "method": {"name": "r²SCAN, from cells of slightly less and more volume with the shape and atoms relaxed, at 0 K", "program": "dft", "known_error": "In our tests of r²SCAN on nine mostly stiff crystals without moments, the gap's dE/d ln V was on average 1.0 eV from the measured one and its dE/dP 7 meV per GPa, though a soft crystal's error per GPa can be many times that."}, "notes": ["The slopes leave out spin–orbit coupling, which can change them.", "The remaining notes are on the crystal's structure and ground state.", "r²SCAN puts Cu's and Ag's filled d levels too high, so such a compound's gap is typically 0.6 to 1.1 eV too narrow, and can close."], "caution": "Some of these results are doubtful; see the notes after them.", "values": {"gap_slope_with_pressure_meV_per_GPa": -29.1, "gap_slope_with_log_volume_eV": 1.53, "least_direct_gap_slope_with_log_volume_eV": 0.72, "hydrostatic_bulk_modulus_GPa": 52.5}, "structure": {"cell": {"a": 18.798, "b": 3.821, "c": 6.794, "beta": 96.19}, "sites": [["Cu", "4i", 0.0409, 0, 0.167], ["Cu", "4i", 0.2911, 0, 0.5603], ["Hf", "4i", 0.3553, 0, 0.9532], ["Se", "4i", 0.2462, 0, 0.2152], ["Se", "4i", 0.4189, 0, 0.6376], ["S", "4i", 0.0852, 0, 0.8581]], "relaxed_in": "r²SCAN", "starting_structure": "a calculated one from the Open Quantum Materials Database"}, "ground_state": {"method": "r²SCAN", "program": "dft", "energy_above_hull_meV_per_atom": 5, "band_gap_eV": 0.82, "band_gap_with_spin_orbit_eV": 0.82, "magnetic_order": "none"}, "notes_on_the_results": {"notes": ["With 2% less and more volume (steps of 0.02 in ln V), and the shape and atoms relaxed, the pressure changes by +1.12 and −0.98 GPa, which is a bulk modulus of 52.5 GPa. Each 1% of volume changes a by 0.26%, b by 0.21% and c by 0.57%, and the angles too.", "The r²SCAN gap changes by −30 meV when squeezed and by +31 meV when stretched, so dE/d ln V is 1.53 eV and dE/dP is −29.1 meV per GPa.", "The least direct gap changes by −13 meV when squeezed and by +16 meV when stretched, so its dE/d ln V is 0.72 eV and its dE/dP is −13.7 meV per GPa.", "A slope of under 1 eV in the volume is within the method's error, so even its sign is unsure."]}, "run_times": {"this_property": ["r²SCAN relaxation in a fixed cell, 7 runs (12 atoms, 160 k-points): from 17 s (3 steps) to 39 s (6 steps) on 16 vCPUs (AMD EPYC), summing to 3.0 min.", "r²SCAN single point with band energies, 3 runs (12 atoms, 135 k-points): from 10 s to 11 s (both of those: bands at 47 k-points) on 16 vCPUs (AMD EPYC), summing to 32 s.", "Together these used 56 vCPU-minutes."]}}